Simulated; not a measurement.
{"formula": "ScOs2", "space_group": "P6_3/mmc", "property": "relaxed structure and ground state", "method": {"name": "rev-vdW-DF2", "program": "VASP 6.6.1", "in_general": "The crystal is relaxed with density functional theory in VASP, a plane-wave PAW code, using rev-vdW-DF2, a nonlocal van der Waals functional, with spin. DFT starts from a learned potential's guess (PET-MAD or PET-OMat) where that lies near the starting structure, and from the starting structure too where the guess goes far. A few collinear magnetic orders are tried wherever a moment survives, and the relaxation keeps the starting symmetry unless such an order lowers it. All this is at 0 K, for perfectly ordered crystals, without zero-point energy, spin–orbit coupling or a Hubbard U. VASP gives the energies, forces and stresses, and our own optimiser moves the atoms and the cell, with the stress corrected for the finite cutoff."}, "structure": {"cell": {"a": 5.195, "c": 8.488}, "sites": [["Sc", "4f", "1/3", "2/3", 0.0672], ["Os", "2a", 0, 0, 0], ["Os", "6h", 0.8266, 0.6532, 0.25]], "relaxed_in": "rev-vdW-DF2", "starting_structure": "a calculated one from the Materials Project", "before_relaxation": {"space_group": "P6_3/mmc", "cell": {"a": 5.177, "c": 8.597}, "sites": [["Sc", "4f", "1/3", "2/3", 0.067], ["Os", "2a", 0, 0, 0], ["Os", "6h", 0.8272, 0.6544, 0.25]]}}, "values": {"volume_Å3_per_atom": 16.53, "density_g_per_cm3": 14.25, "formation_energy_eV_per_atom": -0.38, "band_gap_eV": 0.0, "magnetic_order": "none"}, "notes_on_the_results": {"notes": ["Relaxed ScOs₂: space group P6_3/mmc, 12 atoms in the primitive cell, 16.53 Å³ per atom, 14.25 g/cm³", "Neighbours: Sc has 12 Os (6 at 3.03 and 6 at 3.05 Å) and 4 Sc (1 at 3.10 and 3 at 3.21 Å). Os1 has 6 Os at 2.63 Å and 6 Sc at 3.05 Å [icosahedron]. Os2 has 6 Os (2 at 2.49, 2 at 2.63 and 2 at 2.70 Å) and 6 Sc (4 at 3.03 and 2 at 3.05 Å) [icosahedron].", "Formation energy: −0.380 eV per atom, from hcp Sc (space group P6_3/mmc) and hcp Os (space group P6_3/mmc).", "Magnetism: no moments. No lower state came from starting with parallel or opposed spins.", "Band gap (rev-vdW-DF2): none, so it is a metal. The density of states at the Fermi level, averaged over about 0.1 eV, is 0.97 per eV per atom."]}, "run_times": {"this_calculation": ["VASP, rev-vdW-DF2 single point, 10 runs (12 atoms): from 75 s (144 k-points, light settings) to 5.1 min (144 k-points, spin-polarised, light settings) on 16 vCPUs, summing to 25 min.", "The learned potential PET-OMat, finite-difference Hessian to precondition DFT's relaxation, 2 runs (12 atoms): 9 to 11 s each on 4 vCPUs (AMD EPYC).", "VASP, rev-vdW-DF2 relaxation, 2 runs (12 atoms): 3.8 min (144 k-points, 3 steps) and 11 min (320 k-points, 4 steps) on 16 vCPUs.", "VASP, rev-vdW-DF2 single point with band energies (12 atoms, 320 k-points, bands at 74 k-points): 6.7 min on 16 vCPUs (AMD EPYC).", "Together these used 13 vCPU-hours."]}}